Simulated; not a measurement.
{"formula": "Na2CeCuCl8", "space_group": "P-1", "property": "Bader charges", "method": {"name": "r²SCAN+U+rVV10 (U = 3 eV on Cu), with Bader's analysis of the density", "program": "our DFT code", "known_error": "In our tests on over 100 crystals, our DFT code's and VASP's mean charges of an element differed by 0.01 e in the median, and by about 0.3 e at most, in perchlorates, where our DFT code's match a calculation with all the electrons."}, "notes": ["Sites are numbered by element in the order of the structure's list, and are given only where an element's atoms differ by 0.05 e or more.", "A Bader charge is not an oxidation state: in a salt it's usually smaller, and in an alloy it also counts how the atoms share the space.", "Our own script averages the atoms' charges, and gives any maximum of the density on a bond between two like atoms of a non-metal or metalloid to those atoms.", "The remaining notes are on the crystal's structure and ground state.", "In our tests on five chlorides and bromides, the gap in r²SCAN with a U was up to 1.5 eV too narrow.", "r²SCAN+U+rVV10 can choose the wrong magnetic order, or give one to a crystal that really has none."], "values": {"mean_charges_e": {"Na": 0.89, "Ce": 2.22, "Cu": 1.04, "Cl": -0.63}, "charges_of_unlike_sites_e": {"Cl1": -0.6, "Cl2": -0.66, "Cl3": -0.65, "Cl4": -0.61}, "mean_basin_volumes_Å3": {"Na": 9.2, "Ce": 17.7, "Cu": 11.5, "Cl": 31.7}}, "structure": {"cell": {"a": 6.105, "b": 6.316, "c": 7.89, "alpha": 86.24, "beta": 85.93, "gamma": 85.53}, "sites": [["Na", "2i", 0.4838, 0.4805, 0.2725], ["Ce", "1a", 0, 0, 0], ["Cu", "1b", 0, 0, 0.5], ["Cl", "2i", 0.2128, 0.1355, 0.2588], ["Cl", "2i", 0.222, 0.6985, 0.5066], ["Cl", "2i", 0.2524, 0.6492, 0.0039], ["Cl", "2i", 0.2567, 0.1632, 0.7586]], "relaxed_in": "r²SCAN+U+rVV10 (U = 3 eV on Cu)", "starting_structure": "a calculated one from the Alexandria database"}, "ground_state": {"method": "r²SCAN+U+rVV10", "program": "our DFT code", "energy_above_hull_meV_per_atom": 54, "magnetic_order": "antiferromagnetic"}, "run_times": {"this_property": ["Our DFT code, r²SCAN+U+rVV10 single point with Bader charges (24 atoms, 72 k-points, spin-polarised): 1.8 min on 16 vCPUs (Intel Xeon)."]}}